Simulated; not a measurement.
{"material": "amorphous Sm₀.₆Al₀.₄O₁.₅ on 4H-SiC", "family": "amorphous insulators on GaN and silicon carbide", "design": {"channel": "4H-SiC", "host": "Sm", "guest": "Al", "share": 0.4, "nitrogen": 0}, "what": "one periodic stack of amorphous Sm₀.₆Al₀.₄O₁.₅ and 4H-SiC(0001), with two interfaces", "formula": "Al16Sm24C120H24O72Si120", "method": "Quenched from the melt with the learned potential PET-MAD, and partly relaxed in r²SCAN (our DFT code) with the channel's inner planes held. The barriers use this stack's line-up, HSE06 edges for the channel, and dielectric-dependent PBE0 edges for the vibrating glass. The channel is two mirrored halves, whose backs are capped with hydrogen and face each other across a gap.", "check_against_measurements": {"summary": "Barriers for holes were compared with 18 photoemission values from three groups, mostly of simple oxides on GaN. A change of insulator within one group's values was 0.63 eV off, against 1.03 eV for predicting no change, but among the metal oxides alone it was hardly better than predicting no change. Barriers for electrons failed the same check (1.6 eV off, no better than no change), and oxynitrides, the interface's own dipole and the other properties are unchecked.", "properties": {"barrier for holes": {"bar": "missed, with an error in a change of 0.63 eV, where 0.5 was allowed and predicting no change gives 1.03", "least_change_taken_as_resolved": "0.65 eV"}}, "failed": {"barrier for electrons": "an error in a change of 1.63 eV, against a bar of 0.50 and 1.60 for predicting no change"}}, "known_limit": "Against 12 measured cases on GaN and SiC, ten of this method's conduction edges were within about 0.8 eV, as often high as low. MgO's was about 3 eV too low, and that of an oxide of Al and Ti 1.5 eV too high. So a change in the barrier for electrons between insulators was no better than predicting none. Where our DFT code holds a lanthanide's 4f shell in the core, it uses pslibrary's PAW files with an added f projector. That projector was set by agreement with VASP, so a repeat in VASP isn't wholly independent.", "caveats": ["The learned potential treated Sm as Y. DFT has Sm with its 4f shell in the core, so the edges leave out any 4f levels.", "By our own rule, a cell is partly crystallised if its cations' strongest Bragg peak is over half a perfect crystal's. Glassy ones have 0.15 to 0.4 of it, and some lie between.", "The hybrid's gaps of these glasses can miss those of real films by about 2 eV either way. Silica's is 9.9 eV against a measured 8.9 (Afanas'ev and Stesmans, 2000), and MgO's barriers on GaN are 2.3 eV for holes and 0.1 for electrons, against a measured 1.2 and 2.8 (Supardan and colleagues, 2019)."], "quench_ps": 13.8, "partly_crystallised": false, "strongest_bragg_peak_of_the_cations": 0.438, "barriers_ev": {"electrons": 0.461, "holes": 2.424}, "r2scan_gap_at_one_k_point_ev": 2.66, "largest_force_left_ev_angstrom": 0.5, "structure_from_learned_potential": {"lattice_angstrom": [[9.228, 5.328, 0.0], [-9.228, 5.328, 0.0], [0.0, 0.0, 44.192]], "sites_fractional": [["Si", 0.0055, 0.5054, 0.6184], ["Si", 0.1643, 0.8344, 0.6196], ["Si", 0.9978, 0.001, 0.621], ["Si", 0.1646, 0.3297, 0.6203], ["Si", 0.3296, 0.6691, 0.6206], ["Si", 0.3342, 0.1669, 0.6192], ["Si", 0.4996, 0.4998, 0.6203], ["Si", 0.6637, 0.8309, 0.6214], ["Si", 0.495, 0.0007, 0.6223], ["Si", 0.675, 0.3348, 0.6195], ["Si", 0.8305, 0.6667, 0.6209], ["Si", 0.8305, 0.1647, 0.6209], ["C", 0.1681, 0.6713, 0.6046], ["C", 0.3312, 0.0002, 0.6058], ["C", 0.166, 0.1653, 0.6059], ["C", 0.3313, 0.5002, 0.607], ["C", 0.498, 0.8345, 0.6073], ["C", 0.5033, 0.3337, 0.6067], ["C", 0.6641, 0.6655, 0.6061], ["C", 0.8319, 0.9991, 0.6067], ["C", 0.6647, 0.1641, 0.6064], ["C", 0.8364, 0.5029, 0.6056], ["C", 0.9977, 0.8347, 0.6066], ["C", 0.9991, 0.3326, 0.6065], ["Si", 0.1672, 0.6678, 0.5626], ["Si", 0.3331, 0.9999, 0.5631], ["Si", 0.1661, 0.166, 0.5631], ["Si", 0.333, 0.5003, 0.5636], ["Si", 0.4997, 0.8338, 0.5639], ["Si", 0.5008, 0.3335, 0.5633], ["Si", 0.6661, 0.6665, 0.5634], ["Si", 0.833, 0.9997, 0.5636], ["Si", 0.666, 0.1656, 0.5635], ["Si", 0.8337, 0.5007, 0.563], ["Si", 0.9995, 0.8337, 0.5635], ["Si", 0.9997, 0.3328, 0.5634], ["C", 0.1667, 0.5, 0.549], ["C", 0.3333, 0.8333, 0.549], ["C", 0.1667, 1.0, 0.549], ["C", 0.3333, 0.3333, 0.549], ["C", 0.5, 0.6667, 0.549], ["C", 0.5, 0.1667, 0.549], ["C", 0.6667, 0.5, 0.549], ["C", 0.8333, 0.8333, 0.549], ["C", 0.6667, 1.0, 0.549], ["C", 0.8333, 0.3333, 0.549], ["C", 0.0, 0.6667, 0.549], ["C", 0.0, 0.1667, 0.549], ["Si", 0.1667, 0.5, 0.5062], ["Si", 0.3333, 0.8333, 0.5062], ["Si", 0.1667, 1.0, 0.5062], ["Si", 0.3333, 0.3333, 0.5062], ["Si", 0.5, 0.6667, 0.5062], ["Si", 0.5, 0.1667, 0.5062], ["Si", 0.6667, 0.5, 0.5062], ["Si", 0.8333, 0.8333, 0.5062], ["Si", 0.6667, 1.0, 0.5062], ["Si", 0.8333, 0.3333, 0.5062], ["Si", 0.0, 0.6667, 0.5062], ["Si", 0.0, 0.1667, 0.5062], ["C", 0.1667, 0.6667, 0.4919], ["C", 0.3333, 0.0, 0.4919], ["C", 0.1667, 0.1667, 0.4919], ["C", 0.3333, 0.5, 0.4919], ["C", 0.5, 0.8333, 0.4919], ["C", 0.5, 0.3333, 0.4919], ["C", 0.6667, 0.6667, 0.4919], ["C", 0.8333, 0.0, 0.4919], ["C", 0.6667, 0.1667, 0.4919], ["C", 0.8333, 0.5, 0.4919], ["C", 0.0, 0.8333, 0.4919], ["C", 0.0, 0.3333, 0.4919], ["Si", 0.1667, 0.6667, 0.4492], ["Si", 0.3333, 0.0, 0.4492], ["Si", 0.1667, 0.1667, 0.4492], ["Si", 0.3333, 0.5, 0.4492], ["Si", 0.5, 0.8333, 0.4492], ["Si", 0.5, 0.3333, 0.4492], ["Si", 0.6667, 0.6667, 0.4492], ["Si", 0.8333, 0.0, 0.4492], ["Si", 0.6667, 0.1667, 0.4492], ["Si", 0.8333, 0.5, 0.4492], ["Si", 0.0, 0.8333, 0.4492], ["Si", 0.0, 0.3333, 0.4492], ["C", 1.0, 0.5, 0.4351], ["C", 0.1667, 0.8333, 0.4351], ["C", 0.0, 0.0, 0.4351], ["C", 0.1667, 0.3333, 0.4351], ["C", 0.3333, 0.6667, 0.4351], ["C", 0.3333, 0.1667, 0.4351], ["C", 0.5, 0.5, 0.4351], ["C", 0.6667, 0.8333, 0.4351], ["C", 0.5, 1.0, 0.4351], ["C", 0.6667, 0.3333, 0.4351], ["C", 0.8333, 0.6667, 0.4351], ["C", 0.8333, 0.1667, 0.4351], ["Si", 1.0, 0.5, 0.3922], ["Si", 0.1667, 0.8333, 0.3922], ["Si", 0.0, 0.0, 0.3922], ["Si", 0.1667, 0.3333, 0.3922], ["Si", 0.3333, 0.6667, 0.3922], ["Si", 0.3333, 0.1667, 0.3922], ["Si", 0.5, 0.5, 0.3922], ["Si", 0.6667, 0.8333, 0.3922], ["Si", 0.5, 1.0, 0.3922], ["Si", 0.6667, 0.3333, 0.3922], ["Si", 0.8333, 0.6667, 0.3922], ["Si", 0.8333, 0.1667, 0.3922], ["C", 0.1667, 0.6667, 0.3779], ["C", 0.3333, 0.0, 0.3779], ["C", 0.1667, 0.1667, 0.3779], ["C", 0.3333, 0.5, 0.3779], ["C", 0.5, 0.8333, 0.3779], ["C", 0.5, 0.3333, 0.3779], ["C", 0.6667, 0.6667, 0.3779], ["C", 0.8333, 0.0, 0.3779], ["C", 0.6667, 0.1667, 0.3779], ["C", 0.8333, 0.5, 0.3779], ["C", 0.0, 0.8333, 0.3779], ["C", 0.0, 0.3333, 0.3779], ["H", 0.1667, 0.6667, 0.3537], ["H", 0.3333, 0.0, 0.3537], ["H", 0.1667, 0.1667, 0.3537], ["H", 0.3333, 0.5, 0.3537], ["H", 0.5, 0.8333, 0.3537], ["H", 0.5, 0.3333, 0.3537], ["H", 0.6667, 0.6667, 0.3537], ["H", 0.8333, 0.0, 0.3537], ["H", 0.6667, 0.1667, 0.3537], ["H", 0.8333, 0.5, 0.3537], ["H", 0.0, 0.8333, 0.3537], ["H", 0.0, 0.3333, 0.3537], ["Si", 0.0086, 0.5059, 0.9983], ["Si", 0.1717, 0.8393, 0.9996], ["Si", 0.003, 0.0013, 0.0009], ["Si", 0.1696, 0.3372, 0.0017], ["Si", 0.3369, 0.6683, 0.001], ["Si", 0.3329, 0.1726, 0.9986], ["Si", 0.4988, 0.5015, 0.9995], ["Si", 0.6681, 0.8351, 0.0017], ["Si", 0.5028, 0.0045, 0.9995], ["Si", 0.6649, 0.333, 0.9982], ["Si", 0.8404, 0.6764, 0.9991], ["Si", 0.8434, 0.1728, 0.9994], ["C", 0.1711, 0.6718, 0.0136], ["C", 0.3367, 0.0059, 0.0133], ["C", 0.1676, 0.1681, 0.0148], ["C", 0.3372, 0.5036, 0.0153], ["C", 0.5019, 0.8373, 0.0146], ["C", 0.5013, 0.3364, 0.0132], ["C", 0.6689, 0.6675, 0.0135], ["C", 0.8359, 0.0023, 0.0142], ["C", 0.6717, 0.1702, 0.013], ["C", 0.8359, 0.5032, 0.0114], ["C", 0.0047, 0.8365, 0.0147], ["C", 0.0031, 0.3394, 0.0145], ["Si", 0.1671, 0.6673, 0.0568], ["Si", 0.3337, 0.0011, 0.0565], ["Si", 0.167, 0.1666, 0.0571], ["Si", 0.3343, 0.5006, 0.0575], ["Si", 0.5001, 0.8342, 0.0572], ["Si", 0.5001, 0.3338, 0.0565], ["Si", 0.667, 0.6663, 0.0568], ["Si", 0.8339, 0.0007, 0.0571], ["Si", 0.6677, 0.1675, 0.0564], ["Si", 0.8337, 0.5003, 0.0559], ["Si", 0.0009, 0.8337, 0.0572], ["Si", 0.0, 0.3345, 0.057], ["C", 0.1667, 0.5, 0.0711], ["C", 0.3333, 0.8333, 0.0711], ["C", 0.1667, 1.0, 0.0711], ["C", 0.3333, 0.3333, 0.0711], ["C", 0.5, 0.6667, 0.0711], ["C", 0.5, 0.1667, 0.0711], ["C", 0.6667, 0.5, 0.0711], ["C", 0.8333, 0.8333, 0.0711], ["C", 0.6667, 1.0, 0.0711], ["C", 0.8333, 0.3333, 0.0711], ["C", 0.0, 0.6667, 0.0711], ["C", 0.0, 0.1667, 0.0711], ["Si", 0.1667, 0.5, 0.1139], ["Si", 0.3333, 0.8333, 0.1139], ["Si", 0.1667, 1.0, 0.1139], ["Si", 0.3333, 0.3333, 0.1139], ["Si", 0.5, 0.6667, 0.1139], ["Si", 0.5, 0.1667, 0.1139], ["Si", 0.6667, 0.5, 0.1139], ["Si", 0.8333, 0.8333, 0.1139], ["Si", 0.6667, 1.0, 0.1139], ["Si", 0.8333, 0.3333, 0.1139], ["Si", 0.0, 0.6667, 0.1139], ["Si", 0.0, 0.1667, 0.1139], ["C", 0.1667, 0.6667, 0.1282], ["C", 0.3333, 0.0, 0.1282], ["C", 0.1667, 0.1667, 0.1282], ["C", 0.3333, 0.5, 0.1282], ["C", 0.5, 0.8333, 0.1282], ["C", 0.5, 0.3333, 0.1282], ["C", 0.6667, 0.6667, 0.1282], ["C", 0.8333, 0.0, 0.1282], ["C", 0.6667, 0.1667, 0.1282], ["C", 0.8333, 0.5, 0.1282], ["C", 0.0, 0.8333, 0.1282], ["C", 0.0, 0.3333, 0.1282], ["Si", 0.1667, 0.6667, 0.1709], ["Si", 0.3333, 0.0, 0.1709], ["Si", 0.1667, 0.1667, 0.1709], ["Si", 0.3333, 0.5, 0.1709], ["Si", 0.5, 0.8333, 0.1709], ["Si", 0.5, 0.3333, 0.1709], ["Si", 0.6667, 0.6667, 0.1709], ["Si", 0.8333, 0.0, 0.1709], ["Si", 0.6667, 0.1667, 0.1709], ["Si", 0.8333, 0.5, 0.1709], ["Si", 0.0, 0.8333, 0.1709], ["Si", 0.0, 0.3333, 0.1709], ["C", 1.0, 0.5, 0.185], ["C", 0.1667, 0.8333, 0.185], ["C", 0.0, 0.0, 0.185], ["C", 0.1667, 0.3333, 0.185], ["C", 0.3333, 0.6667, 0.185], ["C", 0.3333, 0.1667, 0.185], ["C", 0.5, 0.5, 0.185], ["C", 0.6667, 0.8333, 0.185], ["C", 0.5, 1.0, 0.185], ["C", 0.6667, 0.3333, 0.185], ["C", 0.8333, 0.6667, 0.185], ["C", 0.8333, 0.1667, 0.185], ["Si", 1.0, 0.5, 0.2279], ["Si", 0.1667, 0.8333, 0.2279], ["Si", 0.0, 0.0, 0.2279], ["Si", 0.1667, 0.3333, 0.2279], ["Si", 0.3333, 0.6667, 0.2279], ["Si", 0.3333, 0.1667, 0.2279], ["Si", 0.5, 0.5, 0.2279], ["Si", 0.6667, 0.8333, 0.2279], ["Si", 0.5, 1.0, 0.2279], ["Si", 0.6667, 0.3333, 0.2279], ["Si", 0.8333, 0.6667, 0.2279], ["Si", 0.8333, 0.1667, 0.2279], ["C", 0.1667, 0.6667, 0.2422], ["C", 0.3333, 0.0, 0.2422], ["C", 0.1667, 0.1667, 0.2422], ["C", 0.3333, 0.5, 0.2422], ["C", 0.5, 0.8333, 0.2422], ["C", 0.5, 0.3333, 0.2422], ["C", 0.6667, 0.6667, 0.2422], ["C", 0.8333, 0.0, 0.2422], ["C", 0.6667, 0.1667, 0.2422], ["C", 0.8333, 0.5, 0.2422], ["C", 0.0, 0.8333, 0.2422], ["C", 0.0, 0.3333, 0.2422], ["H", 0.1667, 0.6667, 0.2664], ["H", 0.3333, 0.0, 0.2664], ["H", 0.1667, 0.1667, 0.2664], ["H", 0.3333, 0.5, 0.2664], ["H", 0.5, 0.8333, 0.2664], ["H", 0.5, 0.3333, 0.2664], ["H", 0.6667, 0.6667, 0.2664], ["H", 0.8333, 0.0, 0.2664], ["H", 0.6667, 0.1667, 0.2664], ["H", 0.8333, 0.5, 0.2664], ["H", 0.0, 0.8333, 0.2664], ["H", 0.0, 0.3333, 0.2664], ["O", 0.3468, 0.6666, 0.9637], ["O", 0.0564, 0.0213, 0.8439], ["Sm", 0.1998, 0.9653, 0.8657], ["Al", 0.1585, 0.6724, 0.6809], ["O", 0.4657, 0.6469, 0.7229], ["O", 0.2937, 0.3707, 0.7784], ["Sm", 0.6214, 0.1331, 0.7407], ["Sm", 0.9916, 0.5851, 0.7521], ["Sm", 0.7542, 0.6477, 0.8158], ["Al", 0.4333, 0.522, 0.7975], ["Al", 0.9335, 0.6546, 0.8772], ["O", 0.2645, 0.3548, 0.8514], ["Sm", 0.301, 0.161, 0.7451], ["O", 0.3969, 0.972, 0.7649], ["O", 0.3703, 0.8989, 0.8342], ["O", 0.6555, 0.8247, 0.9643], ["O", 0.6547, 0.3281, 0.9606], ["O", 0.0183, 0.729, 0.9125], ["O", 0.171, 0.8452, 0.9618], ["O", 0.5665, 0.6164, 0.9117], ["O", 0.8271, 0.8759, 0.7968], ["Sm", 0.6895, 0.0116, 0.9354], ["O", 0.0525, 0.1054, 0.7619], ["O", 0.5304, 0.2734, 0.7681], ["Al", 0.332, 0.9916, 0.6844], ["Al", 0.8463, 0.2641, 0.8016], ["Al", 0.2129, 0.8935, 0.7788], ["O", 0.4784, 0.7986, 0.9165], ["O", 0.8027, 0.5573, 0.776], ["O", 0.7971, 0.6928, 0.867], ["O", 0.9952, 0.6322, 0.7039], ["O", 0.3316, 0.1669, 0.6574], ["O", 0.4899, 0.5131, 0.9615], ["Sm", 0.5009, 0.1383, 0.8099], ["Sm", 0.2351, 0.7196, 0.9262], ["Al", 0.1769, 0.1596, 0.6778], ["O", 0.2841, 0.824, 0.7049], ["O", 0.3066, 0.6628, 0.6579], ["O", 0.3968, 0.6654, 0.8039], ["Sm", 0.9672, 0.8101, 0.6918], ["Sm", 0.8804, 0.0342, 0.8587], ["Al", 0.1775, 0.4019, 0.8798], ["O", 0.0552, 0.7286, 0.847], ["O", 0.4916, 0.4883, 0.6576], ["O", 0.3921, 0.1756, 0.8479], ["O", 0.9695, 0.3852, 0.7742], ["O", 0.4742, 0.0059, 0.6587], ["O", 0.8293, 0.6712, 0.6573], ["Sm", 0.8012, 0.2785, 0.8681], ["Sm", 0.2167, 0.668, 0.8291], ["O", 0.8448, 0.4746, 0.8896], ["O", 0.1497, 0.5148, 0.714], ["Sm", 0.5063, 0.9186, 0.8743], ["O", 0.8786, 0.1952, 0.7182], ["O", 0.8624, 0.6998, 0.9617], ["O", 0.8624, 0.1696, 0.9624], ["O", 0.0072, 0.0135, 0.6594], ["Sm", 0.45, 0.136, 0.9278], ["Sm", 0.3327, 0.5089, 0.6868], ["O", 0.331, 0.9305, 0.9008], ["Al", 0.6269, 0.6719, 0.7377], ["O", 0.6913, 0.1066, 0.7858], ["O", 0.6138, 0.5111, 0.7243], ["O", 0.5934, 0.9304, 0.7278], ["Sm", 0.1513, 0.1932, 0.8116], ["Sm", 0.3721, 0.7687, 0.7416], ["Al", 0.6682, 0.432, 0.7523], ["O", 0.1673, 0.3108, 0.6575], ["O", 0.1977, 0.5762, 0.8762], ["O", 0.7792, 0.9207, 0.9015], ["Sm", 0.084, 0.3124, 0.7433], ["Sm", 0.0774, 0.1852, 0.9322], ["O", 0.8278, 0.1663, 0.658], ["O", 0.2534, 0.0617, 0.7942], ["O", 0.5068, 0.0108, 0.9622], ["O", 0.1708, 0.3389, 0.966], ["Al", 0.9314, 0.9163, 0.7627], ["O", 0.5974, 0.6407, 0.7774], ["O", 0.4536, 0.1451, 0.7099], ["O", 0.6637, 0.8309, 0.6578], ["O", 0.1217, 0.0168, 0.9108], ["O", 0.7497, 0.3292, 0.8238], ["O", 0.267, 0.3928, 0.9123], ["O", 0.1643, 0.831, 0.6575], ["O", 0.6832, 0.0559, 0.8442], ["Al", 0.4283, 0.3485, 0.8584], ["O", 0.3337, 0.1845, 0.9617], ["O", 0.1809, 0.7137, 0.781], ["O", 0.6359, 0.1306, 0.9015], ["O", 0.75, 0.3685, 0.7256], ["Al", 0.44, 0.4355, 0.9234], ["O", 0.9931, 0.2508, 0.888], ["Sm", 0.8858, 0.3643, 0.6876], ["Sm", 0.7547, 0.9838, 0.693], ["Al", 0.5074, 0.6892, 0.9435], ["O", 0.004, 0.9908, 0.9636], ["O", 0.6241, 0.7908, 0.851], ["Al", 0.0411, 0.8726, 0.9393], ["O", 0.0292, 0.5223, 0.6551], ["O", 0.4802, 0.3348, 0.8979], ["O", 0.2551, 0.2898, 0.7102], ["O", 0.5254, 0.4775, 0.8279], ["O", 0.8079, 0.8304, 0.7293], ["O", 0.1769, 0.0171, 0.7022], ["O", 0.7, 0.3429, 0.6567], ["Al", 0.6806, 0.7432, 0.8848], ["Sm", 0.8393, 0.5083, 0.9383], ["O", 0.9598, 0.2267, 0.8249], ["Sm", 0.6195, 0.8788, 0.8059], ["Sm", 0.5513, 0.3549, 0.686], ["O", 0.0488, 0.8428, 0.7583], ["O", 0.0226, 0.5219, 0.9609]]}, "structure_after_r2scan": {"lattice_angstrom": [[9.228, 5.328, 0.0], [-9.228, 5.328, 0.0], [0.0, 0.0, 44.192]], "sites_fractional": [["Si", 0.0069, 0.5039, 0.6182], ["Si", 0.1662, 0.833, 0.6186], ["Si", 0.0003, 0.0008, 0.6198], ["Si", 0.1659, 0.3278, 0.6202], ["Si", 0.331, 0.667, 0.6204], ["Si", 0.335, 0.165, 0.6189], ["Si", 0.5007, 0.4984, 0.6197], ["Si", 0.6699, 0.8295, 0.6207], ["Si", 0.4983, 0.9984, 0.622], ["Si", 0.6745, 0.3321, 0.6192], ["Si", 0.8298, 0.6603, 0.6195], ["Si", 0.8305, 0.1619, 0.6214], ["C", 0.1696, 0.6697, 0.6043], ["C", 0.3337, 0.999, 0.6057], ["C", 0.1684, 0.1648, 0.6053], ["C", 0.332, 0.4988, 0.6068], ["C", 0.5014, 0.8325, 0.6076], ["C", 0.5036, 0.3319, 0.6064], ["C", 0.6655, 0.6633, 0.6053], ["C", 0.834, 0.9989, 0.6062], ["C", 0.6656, 0.1622, 0.6062], ["C", 0.8371, 0.4987, 0.6049], ["C", 0.9982, 0.8321, 0.6064], ["C", 0.9996, 0.3306, 0.6068], ["Si", 0.1674, 0.6675, 0.5624], ["Si", 0.3336, 0.9998, 0.563], ["Si", 0.1667, 0.1661, 0.5628], ["Si", 0.333, 0.5, 0.5635], ["Si", 0.5003, 0.8333, 0.5639], ["Si", 0.5009, 0.333, 0.5632], ["Si", 0.6662, 0.6661, 0.563], ["Si", 0.8333, 0.9999, 0.5634], ["Si", 0.6663, 0.1653, 0.5635], ["Si", 0.8339, 0.4997, 0.5627], ["Si", 0.9994, 0.8332, 0.5633], ["Si", 0.9995, 0.3323, 0.5635], ["C", 0.1667, 0.5, 0.549], ["C", 0.3333, 0.8333, 0.549], ["C", 0.1667, 1.0, 0.549], ["C", 0.3333, 0.3333, 0.549], ["C", 0.5, 0.6667, 0.549], ["C", 0.5, 0.1667, 0.549], ["C", 0.6667, 0.5, 0.549], ["C", 0.8333, 0.8333, 0.549], ["C", 0.6667, 1.0, 0.549], ["C", 0.8333, 0.3333, 0.549], ["C", 0.0, 0.6667, 0.549], ["C", 0.0, 0.1667, 0.549], ["Si", 0.1667, 0.5, 0.5062], ["Si", 0.3333, 0.8333, 0.5062], ["Si", 0.1667, 1.0, 0.5062], ["Si", 0.3333, 0.3333, 0.5062], ["Si", 0.5, 0.6667, 0.5062], ["Si", 0.5, 0.1667, 0.5062], ["Si", 0.6667, 0.5, 0.5062], ["Si", 0.8333, 0.8333, 0.5062], ["Si", 0.6667, 1.0, 0.5062], ["Si", 0.8333, 0.3333, 0.5062], ["Si", 0.0, 0.6667, 0.5062], ["Si", 0.0, 0.1667, 0.5062], ["C", 0.1667, 0.6667, 0.4919], ["C", 0.3333, 0.0, 0.4919], ["C", 0.1667, 0.1667, 0.4919], ["C", 0.3333, 0.5, 0.4919], ["C", 0.5, 0.8333, 0.4919], ["C", 0.5, 0.3333, 0.4919], ["C", 0.6667, 0.6667, 0.4919], ["C", 0.8333, 0.0, 0.4919], ["C", 0.6667, 0.1667, 0.4919], ["C", 0.8333, 0.5, 0.4919], ["C", 0.0, 0.8333, 0.4919], ["C", 0.0, 0.3333, 0.4919], ["Si", 0.1667, 0.6667, 0.4492], ["Si", 0.3333, 0.0, 0.4492], ["Si", 0.1667, 0.1667, 0.4492], ["Si", 0.3333, 0.5, 0.4492], ["Si", 0.5, 0.8333, 0.4492], ["Si", 0.5, 0.3333, 0.4492], ["Si", 0.6667, 0.6667, 0.4492], ["Si", 0.8333, 0.0, 0.4492], ["Si", 0.6667, 0.1667, 0.4492], ["Si", 0.8333, 0.5, 0.4492], ["Si", 0.0, 0.8333, 0.4492], ["Si", 0.0, 0.3333, 0.4492], ["C", 1.0, 0.5, 0.4351], ["C", 0.1667, 0.8333, 0.4351], ["C", 0.0, 0.0, 0.4351], ["C", 0.1667, 0.3333, 0.4351], ["C", 0.3333, 0.6667, 0.4351], ["C", 0.3333, 0.1667, 0.4351], ["C", 0.5, 0.5, 0.4351], ["C", 0.6667, 0.8333, 0.4351], ["C", 0.5, 1.0, 0.4351], ["C", 0.6667, 0.3333, 0.4351], ["C", 0.8333, 0.6667, 0.4351], ["C", 0.8333, 0.1667, 0.4351], ["Si", 1.0, 0.5, 0.3922], ["Si", 0.1667, 0.8333, 0.3922], ["Si", 0.0, 0.0, 0.3922], ["Si", 0.1667, 0.3333, 0.3922], ["Si", 0.3333, 0.6667, 0.3922], ["Si", 0.3333, 0.1667, 0.3922], ["Si", 0.5, 0.5, 0.3922], ["Si", 0.6667, 0.8333, 0.3922], ["Si", 0.5, 1.0, 0.3922], ["Si", 0.6667, 0.3333, 0.3922], ["Si", 0.8333, 0.6667, 0.3922], ["Si", 0.8333, 0.1667, 0.3922], ["C", 0.1667, 0.6667, 0.3779], ["C", 0.3333, 0.0, 0.3779], ["C", 0.1667, 0.1667, 0.3779], ["C", 0.3333, 0.5, 0.3779], ["C", 0.5, 0.8333, 0.3779], ["C", 0.5, 0.3333, 0.3779], ["C", 0.6667, 0.6667, 0.3779], ["C", 0.8333, 0.0, 0.3779], ["C", 0.6667, 0.1667, 0.3779], ["C", 0.8333, 0.5, 0.3779], ["C", 0.0, 0.8333, 0.3779], ["C", 0.0, 0.3333, 0.3779], ["H", 0.1667, 0.6667, 0.3537], ["H", 0.3333, 0.0, 0.3537], ["H", 0.1667, 0.1667, 0.3537], ["H", 0.3333, 0.5, 0.3537], ["H", 0.5, 0.8333, 0.3537], ["H", 0.5, 0.3333, 0.3537], ["H", 0.6667, 0.6667, 0.3537], ["H", 0.8333, 0.0, 0.3537], ["H", 0.6667, 0.1667, 0.3537], ["H", 0.8333, 0.5, 0.3537], ["H", 0.0, 0.8333, 0.3537], ["H", 0.0, 0.3333, 0.3537], ["Si", 0.9992, 0.5013, 0.9975], ["Si", 0.1702, 0.8361, 0.9994], ["Si", 0.0, 0.9962, 0.0017], ["Si", 0.1666, 0.3354, 0.0016], ["Si", 0.336, 0.6658, 0.9999], ["Si", 0.3331, 0.1759, 0.999], ["Si", 0.498, 0.4995, 0.0027], ["Si", 0.6651, 0.8307, 0.0018], ["Si", 0.5007, 0.0007, 0.9998], ["Si", 0.664, 0.3303, 0.9993], ["Si", 0.8399, 0.6731, 0.9999], ["Si", 0.8401, 0.168, 0.9995], ["C", 0.1688, 0.6679, 0.0126], ["C", 0.3349, 0.0058, 0.0126], ["C", 0.1653, 0.1665, 0.0147], ["C", 0.3338, 0.5016, 0.0157], ["C", 0.4993, 0.8339, 0.0146], ["C", 0.5004, 0.3342, 0.0147], ["C", 0.669, 0.6661, 0.0145], ["C", 0.8335, 0.9983, 0.0144], ["C", 0.6698, 0.1665, 0.0133], ["C", 0.8324, 0.5006, 0.0127], ["C", 0.0045, 0.8336, 0.0153], ["C", 0.9999, 0.3367, 0.0141], ["Si", 0.1669, 0.6665, 0.0562], ["Si", 0.3334, 0.0014, 0.0563], ["Si", 0.1666, 0.1663, 0.0571], ["Si", 0.333, 0.5006, 0.0576], ["Si", 0.4995, 0.8334, 0.0571], ["Si", 0.4998, 0.333, 0.0572], ["Si", 0.6674, 0.6663, 0.0572], ["Si", 0.8332, 0.9998, 0.0571], ["Si", 0.6676, 0.1667, 0.0564], ["Si", 0.8331, 0.4999, 0.0561], ["Si", 0.0009, 0.833, 0.0574], ["Si", 0.9993, 0.3342, 0.0566], ["C", 0.1667, 0.5, 0.0711], ["C", 0.3333, 0.8333, 0.0711], ["C", 0.1667, 1.0, 0.0711], ["C", 0.3333, 0.3333, 0.0711], ["C", 0.5, 0.6667, 0.0711], ["C", 0.5, 0.1667, 0.0711], ["C", 0.6667, 0.5, 0.0711], ["C", 0.8333, 0.8333, 0.0711], ["C", 0.6667, 1.0, 0.0711], ["C", 0.8333, 0.3333, 0.0711], ["C", 0.0, 0.6667, 0.0711], ["C", 0.0, 0.1667, 0.0711], ["Si", 0.1667, 0.5, 0.1139], ["Si", 0.3333, 0.8333, 0.1139], ["Si", 0.1667, 1.0, 0.1139], ["Si", 0.3333, 0.3333, 0.1139], ["Si", 0.5, 0.6667, 0.1139], ["Si", 0.5, 0.1667, 0.1139], ["Si", 0.6667, 0.5, 0.1139], ["Si", 0.8333, 0.8333, 0.1139], ["Si", 0.6667, 1.0, 0.1139], ["Si", 0.8333, 0.3333, 0.1139], ["Si", 0.0, 0.6667, 0.1139], ["Si", 0.0, 0.1667, 0.1139], ["C", 0.1667, 0.6667, 0.1282], ["C", 0.3333, 0.0, 0.1282], ["C", 0.1667, 0.1667, 0.1282], ["C", 0.3333, 0.5, 0.1282], ["C", 0.5, 0.8333, 0.1282], ["C", 0.5, 0.3333, 0.1282], ["C", 0.6667, 0.6667, 0.1282], ["C", 0.8333, 0.0, 0.1282], ["C", 0.6667, 0.1667, 0.1282], ["C", 0.8333, 0.5, 0.1282], ["C", 0.0, 0.8333, 0.1282], ["C", 0.0, 0.3333, 0.1282], ["Si", 0.1667, 0.6667, 0.1709], ["Si", 0.3333, 0.0, 0.1709], ["Si", 0.1667, 0.1667, 0.1709], ["Si", 0.3333, 0.5, 0.1709], ["Si", 0.5, 0.8333, 0.1709], ["Si", 0.5, 0.3333, 0.1709], ["Si", 0.6667, 0.6667, 0.1709], ["Si", 0.8333, 0.0, 0.1709], ["Si", 0.6667, 0.1667, 0.1709], ["Si", 0.8333, 0.5, 0.1709], ["Si", 0.0, 0.8333, 0.1709], ["Si", 0.0, 0.3333, 0.1709], ["C", 1.0, 0.5, 0.185], ["C", 0.1667, 0.8333, 0.185], ["C", 0.0, 0.0, 0.185], ["C", 0.1667, 0.3333, 0.185], ["C", 0.3333, 0.6667, 0.185], ["C", 0.3333, 0.1667, 0.185], ["C", 0.5, 0.5, 0.185], ["C", 0.6667, 0.8333, 0.185], ["C", 0.5, 1.0, 0.185], ["C", 0.6667, 0.3333, 0.185], ["C", 0.8333, 0.6667, 0.185], ["C", 0.8333, 0.1667, 0.185], ["Si", 1.0, 0.5, 0.2279], ["Si", 0.1667, 0.8333, 0.2279], ["Si", 0.0, 0.0, 0.2279], ["Si", 0.1667, 0.3333, 0.2279], ["Si", 0.3333, 0.6667, 0.2279], ["Si", 0.3333, 0.1667, 0.2279], ["Si", 0.5, 0.5, 0.2279], ["Si", 0.6667, 0.8333, 0.2279], ["Si", 0.5, 1.0, 0.2279], ["Si", 0.6667, 0.3333, 0.2279], ["Si", 0.8333, 0.6667, 0.2279], ["Si", 0.8333, 0.1667, 0.2279], ["C", 0.1667, 0.6667, 0.2422], ["C", 0.3333, 0.0, 0.2422], ["C", 0.1667, 0.1667, 0.2422], ["C", 0.3333, 0.5, 0.2422], ["C", 0.5, 0.8333, 0.2422], ["C", 0.5, 0.3333, 0.2422], ["C", 0.6667, 0.6667, 0.2422], ["C", 0.8333, 0.0, 0.2422], ["C", 0.6667, 0.1667, 0.2422], ["C", 0.8333, 0.5, 0.2422], ["C", 0.0, 0.8333, 0.2422], ["C", 0.0, 0.3333, 0.2422], ["H", 0.1667, 0.6667, 0.2664], ["H", 0.3333, 0.0, 0.2664], ["H", 0.1667, 0.1667, 0.2664], ["H", 0.3333, 0.5, 0.2664], ["H", 0.5, 0.8333, 0.2664], ["H", 0.5, 0.3333, 0.2664], ["H", 0.6667, 0.6667, 0.2664], ["H", 0.8333, 0.0, 0.2664], ["H", 0.6667, 0.1667, 0.2664], ["H", 0.8333, 0.5, 0.2664], ["H", 0.0, 0.8333, 0.2664], ["H", 0.0, 0.3333, 0.2664], ["O", 0.3498, 0.6627, 0.962], ["O", 0.0266, 0.9915, 0.8444], ["Sm", 0.1694, 0.9271, 0.8679], ["Al", 0.1624, 0.68, 0.6795], ["O", 0.5074, 0.7008, 0.7134], ["O", 0.2601, 0.4013, 0.7868], ["Sm", 0.6242, 0.1407, 0.7437], ["Sm", 0.9773, 0.6033, 0.7528], ["Sm", 0.7535, 0.6517, 0.8239], ["Al", 0.4191, 0.5321, 0.8057], ["Al", 0.9172, 0.6246, 0.8787], ["O", 0.2566, 0.3482, 0.8555], ["Sm", 0.2791, 0.1161, 0.7459], ["O", 0.402, 0.9631, 0.7707], ["O", 0.283, 0.8626, 0.8298], ["O", 0.6468, 0.8122, 0.965], ["O", 0.6457, 0.3196, 0.9626], ["O", 0.0118, 0.7376, 0.9094], ["O", 0.1701, 0.8411, 0.9616], ["O", 0.5966, 0.5986, 0.9191], ["O", 0.821, 0.8755, 0.7973], ["Sm", 0.6767, 0.9979, 0.9337], ["O", 0.0526, 0.1008, 0.764], ["O", 0.5206, 0.2681, 0.769], ["Al", 0.3304, 0.9881, 0.6822], ["Al", 0.8437, 0.2874, 0.8057], ["Al", 0.2282, 0.8826, 0.7913], ["O", 0.518, 0.7694, 0.9093], ["O", 0.7762, 0.5697, 0.7764], ["O", 0.766, 0.6432, 0.8758], ["O", 0.0032, 0.6416, 0.7028], ["O", 0.3305, 0.1595, 0.6573], ["O", 0.4855, 0.5017, 0.9652], ["Sm", 0.4995, 0.1421, 0.8157], ["Sm", 0.177, 0.6546, 0.9276], ["Al", 0.1748, 0.1551, 0.6777], ["O", 0.2941, 0.8269, 0.7038], ["O", 0.3079, 0.6618, 0.6576], ["O", 0.3868, 0.6679, 0.8209], ["Sm", 0.9458, 0.8075, 0.6891], ["Sm", 0.8509, 0.0172, 0.8573], ["Al", 0.1668, 0.3919, 0.8828], ["O", 0.9915, 0.6693, 0.8426], ["O", 0.4937, 0.4872, 0.6567], ["O", 0.3664, 0.1646, 0.8537], ["O", 0.9734, 0.4151, 0.7809], ["O", 0.4822, 0.9996, 0.659], ["O", 0.8211, 0.6473, 0.6557], ["Sm", 0.7859, 0.2625, 0.8726], ["Sm", 0.1411, 0.5795, 0.8239], ["O", 0.8658, 0.4621, 0.8963], ["O", 0.1582, 0.5179, 0.7171], ["Sm", 0.4399, 0.8185, 0.8651], ["O", 0.8556, 0.1887, 0.7211], ["O", 0.8636, 0.6983, 0.9626], ["O", 0.8563, 0.1577, 0.9626], ["O", 0.0133, 0.0142, 0.6576], ["Sm", 0.4054, 0.0826, 0.9265], ["Sm", 0.3375, 0.5076, 0.6885], ["O", 0.3102, 0.8698, 0.8992], ["Al", 0.6201, 0.682, 0.7397], ["O", 0.7089, 0.1363, 0.788], ["O", 0.5753, 0.5052, 0.7277], ["O", 0.6076, 0.9205, 0.7448], ["Sm", 0.1595, 0.1882, 0.8162], ["Sm", 0.3607, 0.7556, 0.743], ["Al", 0.6461, 0.4342, 0.7541], ["O", 0.1691, 0.3075, 0.6574], ["O", 0.1821, 0.5624, 0.8766], ["O", 0.8122, 0.9217, 0.904], ["Sm", 0.076, 0.3132, 0.7479], ["Sm", 0.0546, 0.1664, 0.9329], ["O", 0.8228, 0.1575, 0.6586], ["O", 0.2611, 0.0661, 0.7971], ["O", 0.4975, 0.9962, 0.9627], ["O", 0.1731, 0.3368, 0.9657], ["Al", 0.9337, 0.9105, 0.7657], ["O", 0.5494, 0.6508, 0.7776], ["O", 0.4501, 0.1299, 0.7095], ["O", 0.6843, 0.8269, 0.6571], ["O", 0.1514, 0.0193, 0.9155], ["O", 0.7402, 0.34, 0.8286], ["O", 0.2668, 0.3946, 0.9143], ["O", 0.1709, 0.8335, 0.6565], ["O", 0.6146, 0.0184, 0.8408], ["Al", 0.4172, 0.3414, 0.8656], ["O", 0.3376, 0.2059, 0.9613], ["O", 0.1829, 0.7003, 0.7796], ["O", 0.6086, 0.1119, 0.9016], ["O", 0.7411, 0.3863, 0.7262], ["Al", 0.3917, 0.3697, 0.9362], ["O", 0.9851, 0.2426, 0.89], ["Sm", 0.882, 0.3645, 0.6878], ["Sm", 0.7077, 0.961, 0.6952], ["Al", 0.5086, 0.6663, 0.9435], ["O", 0.9998, 0.9795, 0.9647], ["O", 0.6536, 0.7847, 0.8525], ["Al", 0.0349, 0.8615, 0.9406], ["O", 0.0336, 0.5245, 0.6549], ["O", 0.4702, 0.3231, 0.9047], ["O", 0.2456, 0.2759, 0.7113], ["O", 0.51, 0.4659, 0.8313], ["O", 0.8116, 0.821, 0.7324], ["O", 0.1701, 0.0049, 0.7005], ["O", 0.6954, 0.3361, 0.6564], ["Al", 0.6752, 0.7379, 0.8915], ["Sm", 0.7431, 0.505, 0.9326], ["O", 0.9492, 0.2457, 0.8299], ["Sm", 0.6181, 0.8902, 0.7977], ["Sm", 0.5471, 0.3522, 0.6876], ["O", 0.0637, 0.8502, 0.7658], ["O", 0.9989, 0.5121, 0.9607]]}, "definitions": "The barrier for holes is the channel's valence edge less the insulator's, and that for electrons is the insulator's conduction edge less the channel's. By our own rule, the glass's valence edge passes over one filled level for every 20 anions, which in oxides usually puts it 0.2 to 0.7 eV under the highest, and with nitrogen can put it further. Its conduction edge passes over up to as many empty levels that are spread over fewer than ten atoms.", "run_times": ["r²SCAN and HSE06 on the channel's crystal in our DFT code (8 atoms): 8 s on 16 vCPUs (Intel Xeon).", "melt, quench and vibrations of the glass with PET-MAD, 6 runs (105 atoms): 971 to 1,984 s each on 4 vCPUs (AMD EPYC, Intel Xeon).", "r²SCAN relaxation of the glass in our DFT code, 6 runs (105 atoms): 151 to 386 s each on 16 vCPUs (Intel Xeon).", "levels of the glass in our DFT code, once with HSE06 and twice with dielectric-dependent PBE0, 6 runs (105 atoms): 282 to 460 s each on 16 vCPUs (Intel Xeon).", "melt and quench of the insulator on the channel with PET-MAD, 10 runs (280 atoms): 544 to 1,414 s each on 16 vCPUs (AMD EPYC, Intel Xeon).", "r²SCAN relaxation of the stack in our DFT code, 10 runs (376 atoms): 192 to 633 s each on 16 vCPUs (Intel Xeon)."]}